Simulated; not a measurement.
{"formula": "Ag5SF4", "space_group": "I4/m", "property": "plasma frequency and Fermi velocity", "method": {"name": "r²SCAN", "program": "The DFT code and BoltzTraP2 26.3.1", "known_error": "In our tests on 28 metals, its plasma frequencies missed the measured ones by 13% in the median and were mostly too high, most of all in the magnets Fe and FeSn, at 1.7 and 2.6 times the measured."}, "notes": ["BoltzTraP2 interpolated the bands from 181 irreducible k-points. The sums over the Fermi surface are at 300 K, without spin–orbit coupling. The plasma frequency is Drude's, unscreened. All electrons are taken to have one mean free path λ, which isn't calculated. Correlations that make electrons heavier are left out."], "values": {"plasma_frequency_eV": 1.9, "rms_fermi_velocity_1e5_m_per_s": 2.05, "resistivity_times_mean_free_path_1e-16_ohm_m2": 29.4, "lowest_plasma_frequency_eV": 1.14, "highest_plasma_frequency_eV": 2.87, "resistivity_times_mean_free_path_along_best_axis_1e-16_ohm_m2": 13.3, "resistivity_times_mean_free_path_along_worst_axis_1e-16_ohm_m2": 73.8}, "structure": {"cell": {"a": 7.858, "c": 4.92}, "sites": [["Ag", "2a", 0, 0, 0], ["Ag", "8h", 0.2072, 0.3869, 0], ["S", "2b", 0, 0, 0.5], ["F", "8h", 0.073, 0.6804, 0]], "relaxed_in": "r²SCAN", "starting_structure": "a calculated one from the Alexandria database"}, "ground_state": {"method": "r²SCAN", "program": "dft", "energy_above_hull_meV_per_atom": 4, "magnetic_order": "none"}, "notes_on_the_results": {"notes": ["The plasma frequency is 1.14 eV in the ab plane and 2.87 along c, with a root mean square of 1.90. On their own k-mesh, these sums have 0.50 states per eV and atom at the Fermi level.", "The resistivity times λ is 73.8 × 10⁻¹⁶ Ω m² in the ab plane and 13.3 along c, with a harmonic mean of 29.4."]}, "run_times": {"this_property": ["r²SCAN single point with band energies (10 atoms, 320 k-points, bands at 75 k-points): 24 s on 4 vCPUs (AMD EPYC).", "r²SCAN single point with band energies, 2 runs (10 atoms, 320 k-points): 10 s (bands at 181 k-points) and 16 s (bands at 320 k-points) on 16 vCPUs (AMD EPYC).", "BoltzTraP2, band interpolation and Boltzmann transport, 2 runs (10 atoms, 3 bands): 3 s (181 irreducible k-points) and 4 s (75 irreducible k-points) on 4 vCPUs (AMD EPYC).", "Together these used 9.0 vCPU-minutes."]}}